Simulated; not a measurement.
{"formula": "Ba2SnTe3", "space_group": "P-3m1", "property": "relaxed structure and formation energy", "method": {"name": "r²SCAN+rVV10", "program": "dft"}, "notes": ["A learned potential took the relaxation's first steps, and DFT finished it. No distortion of lower symmetry was looked for, except any that an order of spins or orbitals brings, so the crystal may be unstable against one.", "The values with spin–orbit coupling rest on a further run, with no atom moved. All the others leave it out.", "The hull is built from a list of measured and predicted phases of these elements, in the same method. Most of those were relaxed by a learned potential and then loosely by DFT, which in a few left the potential's cell as it was.", "A label such as Te1 counts that element's sites, in the structure's order.", "The formation energy is relative to bcc Ba, grey Sn and trigonal Te.", "The gap in r²SCAN+rVV10 is typically 20 to 30% too narrow, by our tests.", "With spin–orbit coupling a gap in r²SCAN+rVV10 is usually too narrow, so it needn't be nearer the real one than the gap without."], "values": {"formation_energy_eV_per_atom": -1.448, "energy_above_hull_meV_per_atom": 55, "cohesive_energy_eV_per_atom": 4.02, "band_gap_eV": 1.64, "gap_is_direct": false, "least_direct_gap_eV": 1.67, "density_g_per_cm3": 5.45, "volume_Å3_per_atom": 39.43, "magnetic_order": "none", "formation_energy_with_spin_orbit_eV_per_atom": -1.439, "band_gap_with_spin_orbit_eV": 1.48, "least_direct_gap_with_spin_orbit_eV": 1.48, "dimensions_of_bonding": 3, "is_polar": false, "nearest_neighbours_Å": {"Sn–Te": 3.27, "Ba–Te": 3.47}, "neighbours": {"Ba": "6 Te (3 at 3.47 and 3 at 3.48 Å) [BaTe₆ octahedron]", "Sn": "6 Te at 3.27 Å [SnTe₆ octahedron, angles 85 to 95°]", "Te1": "6 Ba at 3.47 Å", "Te2": "3 Sn at 3.27 Å and 3 Ba at 3.48 Å"}, "lowest_mixture_of_other_formulas": [{"formula": "BaTe", "space_group": "Fm-3m", "share_of_atoms": 0.667, "formation_energy_eV_per_atom": -2.114, "structure_is_from": "the Materials Project"}, {"formula": "SnTe", "space_group": "Fm-3m", "share_of_atoms": 0.333, "formation_energy_eV_per_atom": -0.283, "structure_is_from": "the Materials Project"}], "energy_above_that_mixture_meV_per_atom": 55}, "structure": {"cell": {"a": 4.808, "c": 11.817}, "sites": [["Ba", "2d", "1/3", "2/3", 0.3235], ["Sn", "1a", 0, 0, 0], ["Te", "1b", 0, 0, 0.5], ["Te", "2d", "1/3", "2/3", 0.8535]], "relaxed_in": "r²SCAN+rVV10", "before_relaxation": {"source": "a calculated one from the Open Quantum Materials Database", "space_group": "P-3m1", "cell": {"a": 4.858, "c": 11.916}, "sites": [["Ba", "2d", "1/3", "2/3", 0.3237], ["Sn", "1a", 0, 0, 0], ["Te", "1b", 0, 0, 0.5], ["Te", "2d", "1/3", "2/3", 0.8531]]}}, "notes_on_the_results": {"notes": ["Through its 6 Te, Ba shares edges with 9 Ba and 3 Sn, and corners with 3 Ba (Ba–Te–Ba 180°) and 3 Sn. Through its 6 Te, Sn shares edges with 6 Ba and 6 Sn, and corners with 6 Ba.", "Another structure of this formula, one from Alexandria in space group C2/c, lies 4 meV per atom below the crystal, which counts as a tie, and its volume is about 2% larger.", "No moments survive from a start with parallel spins.", "The band gap is indirect, from a point near k = (0, 0.15, 0.18) to A. At their nearest, the two edges' k-points lie 0.29 Å⁻¹ apart. The least direct gap lies at A. Here k is in the reciprocal axes of the conventional cell."], "on_the_method": {"known_error": "On compounds with a large volume per atom in our tests, it missed measured formation enthalpies by 0.06 eV per atom and volumes by 1.7% on average. Its competing phases and elements may have used any of our builds. Put on one zero, their energies agreed within 0.13 meV per atom in nine of ten, but about one magnetic run in fifty ended in another state."}}, "run_times": {"relaxation_and_ground_state": ["The learned potential PET-MAD, first guess at the structure, which DFT may not use (6 atoms): 13 s on 4 vCPUs (AMD EPYC).", "r²SCAN+rVV10 single point, 2 runs (6 atoms): 6 s (36 k-points) and 8 s (50 k-points, spin-polarised) on 4 vCPUs (AMD EPYC).", "r²SCAN+rVV10 relaxation (6 atoms, 50 k-points, 5 steps): 8 s on 4 vCPUs (AMD EPYC).", "r²SCAN+rVV10 relaxation (6 atoms, 243 k-points, 3 steps): 8 s on 16 vCPUs (AMD EPYC).", "r²SCAN+rVV10 single point with band energies, 3 runs (6 atoms, 50 k-points): from 9 s (bands at 11 k-points) to 13 s (bands at 53 k-points) on 4 vCPUs (AMD EPYC), summing to 33 s.", "r²SCAN+rVV10+SOC single point with band energies (6 atoms, 36 k-points, bands at 8 k-points): 14 s on 4 vCPUs (AMD EPYC).", "r²SCAN+rVV10+SOC single point with band energies (6 atoms, 36 k-points, with a search for the band edges over many further k-points): 9 s on 16 vCPUs (AMD EPYC).", "Together these used 10 vCPU-minutes."]}}